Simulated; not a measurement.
{"formula": "Y3Ir", "space_group": "Pnma", "property": "optical response and colour of a metal", "method": {"name": "r²SCAN", "program": "dft", "known_error": "In our tests on 21 metals, its reflectance near 633 nm missed the measured one by 4 percentage points in the median, but by 19 to 28 in copper, TiN and AuAl₂, and in an earlier test by 38 in VN."}, "notes": ["The spectrum is that of independent particles, without local fields or spin–orbit coupling. The free electrons' damping isn't calculated, but taken as 0.1 eV. The transitions between bands are smeared by 0.1 eV, and their lifetimes, which would smooth peaks and dips, are left out.", "A reflectance is a flat surface's at normal incidence, and the colour is that of its mirror reflection in daylight. They and ε are means over polarisations. The film is free-standing and has that mean ε, and the sunlight is AM1.5G. The sphere is far smaller than the wavelength, and a value for a range is a mean over photon energy. The dip is the lowest clear local minimum from 390 to 750 nm, and its place is only rough.", "The lowest plasmon is taken as the first energy at which ε₁ rises through zero with an ε₂ under 2, or under 5 if that zero is sharp. The strongest peak of energy loss can lie far higher. Over 8 eV ε₁ often grazes zero, so the plasmon can be many eV wide, and another zero could have counted. Its energy hasn't been tested against measurement."], "caution": "The crystal's structure or ground state is in some doubt; see the notes after the results.", "structure": {"cell": {"a": 7.242, "b": 9.297, "c": 6.456}, "sites": [["Y", "4c", 0.0388, 0.25, 0.1312], ["Y", "8d", 0.173, 0.0644, 0.6775], ["Ir", "4c", 0.3848, 0.25, 0.9607]], "relaxed_in": "r²SCAN", "starting_structure": "a calculated one from the Materials Project"}, "values": {"unscreened_plasma_energy_of_free_electrons_eV": 1.77, "least_unscreened_plasma_energy_over_polarisations_eV": 1.68, "polarisation_of_plasmon_and_onset": "along c", "lowest_plasmon_eV": 12.85, "interband_onset_eV": null, "reflectance_percent": {"450 nm": 44, "550 nm": 47, "633 nm": 51, "650 nm": 52}, "permittivity_at_633_nm": {"ε1": -1.7, "ε2": 16}, "dip_in_reflectance": {"wavelength_nm": 470, "reflectance_percent": 43}, "interband_ε2": {"0.5 eV": 73, "0.75 eV": 42, "1 eV": 30, "1.25 eV": 21, "1.5 eV": 20, "2 eV": 15, "3 eV": 13, "5 eV": 6.3}, "plasmonic_quality_−ε1/ε2_at_633_nm": 0.11, "colour_CIELAB": {"L*": 74, "a*": 3, "b*": 3, "C*": 4}, "sunlight_absorbed_by_an_opaque_piece_percent": 46, "daylight_through_a_10_nm_film_percent": 32, "width_of_hyperbolic_range_eV": 0.0, "absorption_of_a_small_sphere_in_water_um2_per_um3": {"400 to 700 nm": 18, "700 to 1350 nm": 6.6}, "mean_interband_ε2_from_800_to_2500_nm": 34}, "ground_state": {"method": "r²SCAN", "program": "dft", "energy_above_hull_meV_per_atom": 2, "magnetic_order": "none"}, "notes_on_the_results": {"notes": ["The free electrons' plasma energy is 1.77 eV (1.7 along a, 1.7 along b and 1.9 along c). The plasmon is given for light polarised along c, where the crystal conducts best. That polarisation's ε₁ first rises through zero at 1.78 eV, but with an ε₂ of 13 that is too damped to count as a plasmon. The lowest zero that is sharp, or has little loss, is the plasmon at 12.85 eV.", "For light polarised along c, the ε₂ of the transitions between bands is already over 1 at 0.3 eV, the lowest energy that is looked at, so no onset is given. A clear window, in which it stays under 1 just above the plasmon, is looked for only where the plasmon lies under 5 eV.", "At 633 nm, by axis, ε is −5.1 + 20i along a, −0.89 + 14i along b and 0.89 + 13i along c. Depending on the polarisation, it reflects 59% along a, 49% along b and 46% along c, a contrast of 13 points.", "The absorption of a small sphere of it in water has no strong, clear peak between 0.5 and 5 eV, but rises to 81 μm² per μm³ by 5 eV. The sphere's plasmon needs ε₁ near −3.5 and a small ε₂.", "From 1.19 eV to 2.50 eV, ε₁ is negative for one polarisation and positive for another, and that is the widest of several such stretches. But to count as hyperbolic it has to be larger in size than ε₂ in both, and no such range is 0.05 eV wide. Within that stretch it comes nearest at 1.48 eV, where ε is 5.5 + 23i along a, 1.8 + 22i along b and −4.3 + 16i along c.", "The remaining notes are on the crystal's structure and ground state.", "Spin–orbit coupling takes the ground state's density of states at the Fermi level from 0.98 to 0.78 per eV per atom. So large a change may come from a sharp peak, and is then unreliable."]}, "run_times": {"this_property": ["r²SCAN single point with independent-particle optics (16 atoms, 144 k-points, 199 empty bands): 32 min on 16 vCPUs (AMD EPYC)."]}}